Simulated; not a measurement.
{"formula": "Sr2InNbO6", "space_group": "P2_1/c", "property": "point defect", "of": {"defect": "Li on Sr's site"}, "method": {"name": "r²SCAN supercell at one k-point, searched from several starting structures in PBEsol, corrected for its size, and set against HSE06's band edges", "program": "VASP 6.6.1, with our DFT code for the band edges and the permittivity, and pydefect 0.10.1 for the correction", "known_error": "Twenty-four acceptors' levels were 0.26 eV from measured ones on average, and mostly too deep, and localised holes were up to 0.8 eV too deep; formation energies were 0.5 eV off for Schottky and Frenkel pairs, nearly all in halides, and a like calculation of neutral oxygen vacancies was 0.8 eV off."}, "notes": ["Charges from +1 to −1 were calculated, in a supercell of 80 atoms whose images lie 11.5 Å apart. There, at one mean-value k-point, away from Γ, VASP relaxed nine defect structures with PBEsol, and then, with r²SCAN, the best at each charge that the defect held. A relaxation stops, often at its first step in the second functional, once it is predicted to gain under 4 meV more in the first or 8 meV in the second, and that gain is counted. One that runs out of steps may have up to 50 meV left. The size correction (after Kumagai and Oba) uses a static permittivity of 23 to 26 by axis.", "The remaining notes are on the crystal's structure and ground state.", "In a wide-gap oxide of Ti, V, Nb, Ta, Mo or W, the gap in r²SCAN is typically 0 to 15% below the measured edge of absorption, by our tests."], "caution": "Some of these results are doubtful; see the notes after them.", "structure": {"cell": {"a": 5.734, "b": 5.769, "c": 9.947, "beta": 125.29}, "sites": [["Sr", "4e", 0.2435, 0.0303, 0.7496], ["In", "2a", 0, 0, 0], ["Nb", "2d", 0.5, 0, 0.5], ["O", "4e", 0.1909, 0.206, 0.4646], ["O", "4e", 0.2579, 0.7257, 0.4623], ["O", "4e", 0.33, 0.0162, 0.2605]], "relaxed_in": "r²SCAN", "starting_structure": "a measured one from the Crystallography Open Database"}, "values": {"host_band_gap_eV": 5.28, "stable_charges": [1, 0, -1], "transition_levels": [{"charges": "+1/0", "above_valence_band_eV": 0.87, "below_conduction_band_eV": 4.4}, {"charges": "0/-1", "above_valence_band_eV": 0.9, "below_conduction_band_eV": 4.38, "kind": "hole localised at the defect"}], "formation_energy_with_fermi_level_at_valence_band_top_eV": {"+1": 1.5, "0": 2.37, "-1": 3.27}, "formation_energy_with_fermi_level_in_mid_gap_eV": 0.63, "growth_for_these_energies": {"favours_the_defect": "most", "chemical_potentials_from_elements_at_0_K_eV": {"Li": -2.84, "Sr": -5.66}, "in_equilibrium_with": ["O₂ gas at 1000 K and 1 bar", "solid In₂O₃ from the Materials Project", "solid Li₃NbO₄ from the Materials Project", "solid Sr₂Nb₂O₇ from the Materials Project"]}, "unpaired_electrons": {"+1": 0, "0": 1, "-1": 0}, "capture_of_a_carrier": {"charge_before": 0, "captures": "electron", "zero_phonon_line_eV": 4.38, "relaxation_energy_eV": 1.18, "mean_phonon_energy_meV": 48, "huang_rhys_factor": 24.6, "classical_barrier_to_nonradiative_capture_eV": 2.16, "emission_peak_if_radiative_eV": 3.2, "emission_width_at_300_K_eV": 0.66}}, "ground_state": {"method": "r²SCAN", "program": "our DFT code", "energy_above_hull_meV_per_atom": 0, "magnetic_order": "none"}, "notes_on_the_results": {"notes": ["Aligned by the mean electrostatic potential, HSE06's valence-band top lies 0.75 eV below r²SCAN's, and its conduction-band bottom 0.35 eV above r²SCAN's, whose gap is 4.18 eV with the supercell's settings. Unless it is said below, a deep level stays put while those edges move, so its depth changes by that edge's shift.", "At the level (0/−1) the hole is localised on a single O (one with 1 In, 1 Nb and 3 Sr neighbours). Its energy is taken from the orbital that it empties, in the distorted cell with that orbital filled, since r²SCAN would spread it out, and moves with the valence-band top from r²SCAN to HSE06.", "At a charge of −1, it has 4 O at 2.10 to 2.23 Å, where Sr had 8 O at 2.52 to 2.86 Å (of which 5 O are now 3.38 to 3.66 Å away), and lies 0.9 Å off the site. At a charge of +1, it has 4 O at 2.02 to 2.97 Å, where Sr had 8 O at 2.52 to 2.86 Å (of which 4 O are now 3.12 to 3.50 Å away), and lies 0.6 Å off the site, and one O atom has moved 1.3 Å off its site, and two O have formed a bond of 1.51 Å. At a charge of 0 the defect has the localised hole. 73% of its orbital is on one O, with 11% on another O nearby. The first O's bond to Nb, of 1.95 Å, lengthens by 0.21 Å, its bond to In, of 2.12 Å, lengthens by 0.04 Å, and its 3 bonds to Sr, of 2.50 to 3.22 Å, change by between −0.05 and +0.14 Å.", "At a charge of 0 the defect can capture an electron from the conduction-band bottom, which frees 4.38 eV. The atoms then move, by 3.1 amu^½ Å in mass-weighted distance, and give 1.18 eV to phonons, so the emission peaks at 3.20 eV. Of that relaxation, 0.33 eV is the correction for the cell's size, mostly for the ions' polarisation beyond it. The motion and its forces are only those within the cell. By the forces that set off that motion, the phonons' mean energy is 48 meV, and so the Huang–Rhys factor is 25. That makes the band 0.56 eV wide at half its height in the cold, and 0.66 eV at 300 K. The two states' parabolas cross 2.2 eV up, which is the classical barrier to capture without light. Any error in HSE06's gap passes into these energies. Stiff modes rule the phonons' mean energy, so the Huang–Rhys factor is a lower bound. The electron is taken from its band's edge, though by this method it first traps itself in this crystal, by 0.60 eV, which would lower the zero-phonon line by as much. In our tests in GaN, this method's emission peaks were 0.15 to 0.9 eV too low.", "By this method a hole also traps itself in the perfect crystal, by 0.59 eV, so no more than the rest of its depth binds it to the defect.", "O₂ is taken as no richer than at 1000 K and 1 bar, and all else is at 0 K. With the Fermi level less than 2.01 eV below the conduction-band bottom its energy is below zero, so it would form until it had pushed the Fermi level back.", "The charge 0 is stable by only 0.01 eV, which is within this method's error, so it may not be stable at all. This Li has no valence electron left to give once the defect's charge is −1, so at +1 the further holes are on the host's atoms. Only the nearest neighbours are listed, so longer bonds may be left out. In such a compound of Nb, HSE06's gap may be too wide as well as too narrow, and the levels' depths err with it. The edges' error also passes into the formation energies of charged states, and of those with a shallow or localised carrier.", "The remaining notes are on the crystal's structure and ground state.", "Learned potentials relaxed some other structures of this formula and put them higher, and DFT didn't calculate them, so one may still be lower."]}, "run_times": {"this_property": ["Our DFT code, r²SCAN single point (20 atoms, 36 k-points): 15 s on 4 vCPUs (AMD EPYC).", "Our DFT code, HSE06 single point with band energies (20 atoms, 24 k-points, bands at 5 k-points): 77 s on 16 vCPUs (AMD EPYC).", "Our DFT code, r²SCAN single point with band energies (20 atoms, 64 k-points, bands at 4 k-points): 15 s on 4 vCPUs (AMD EPYC).", "Our DFT code, r²SCAN DFPT Γ-point phonons, permittivity and Born charges with their ground state (20 atoms, 36 k-points, further k-points of its own for the field's response): 1.8 min on 16 vCPUs (Intel Xeon).", "pydefect, finite-size charge corrections, 17 runs: 2 to 4 s each on 4 vCPUs, summing to 51 s.", "Its runs, timed or not, include those on the perfect crystal, and any on an element, but not those behind its hull of competing phases."]}}